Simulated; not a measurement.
{"formula": "Sr3Th3PuN8", "space_group": "R-3m", "property": "effective masses", "method": {"name": "r²SCAN without spin–orbit coupling or phonons, as the bare bands' conductivity masses, averaged over each edge's carriers at 300 K", "program": "The DFT code and BoltzTraP2 26.3.1"}, "notes": ["A carrier's mass is the harmonic mean over directions.", "The distance to the next band is the least at one k-point, among the states within 0.1 eV of the edge.", "The masses are averaged over magnetic domains.", "The moments are held in their order, which a real crystal may have lost at 300 K. Another order, even of nearly the same energy, can halve or double a heavy mass.", "In reality an actinide's 5f bands are much changed by spin–orbit coupling and by correlation, which are left out, so the figures for any edge that is made of them are only a rough guide.", "The remaining notes are on the crystal's structure and ground state.", "A partly filled 5f shell has several states in r²SCAN, and a calculation can end in one that is up to 0.1 eV per atom above the lowest, with another gap and another ranking of the magnetic orders.", "r²SCAN puts the filled 5f levels of plutonium too high and the empty ones too low, so the real gap may be much wider than r²SCAN's.", "r²SCAN can choose the wrong magnetic order, or give one to a crystal that really has none."], "caution": "Some of these results are doubtful; see the notes after them.", "structure": {"cell": {"a": 7.303, "c": 18.101}, "sites": [["Sr", "9d", 0.5, 0, 0.5], ["Th", "9e", 0.5, 0, 0], ["Pu", "3a", 0, 0, 0], ["N", "6c", 0, 0, 0.2623], ["N", "18h", 0.1498, 0.8502, 0.0618]], "relaxed_in": "r²SCAN", "starting_structure": "a calculated one from the Alexandria database"}, "values": {"electron_mass_mₑ": 6.2, "electron_masses_by_direction_mₑ": {"in the ab plane": 4.5, "along c": 26}, "electron_density_of_states_mass_mₑ": 6.3, "effective_density_of_conduction_states_at_300_K_per_cm3": 4e+20, "distance_to_the_next_conduction_band_of_its_spin_eV": 0.01, "hole_mass_mₑ": 3.3, "hole_masses_by_direction_mₑ": {"in the ab plane": 2.7, "along c": 5.5}, "hole_density_of_states_mass_mₑ": 2.8, "effective_density_of_valence_states_at_300_K_per_cm3": 1.2e+20, "distance_to_the_next_valence_band_of_its_spin_eV": 0.59}, "ground_state": {"method": "r²SCAN", "program": "dft", "energy_above_hull_meV_per_atom": 73, "magnetic_order": "antiferromagnetic"}, "notes_on_the_results": {"notes": ["The gap of these bands, 0.73 eV, is well under HSE06's, 1.71, so their edges may be other states than the real ones, or have other shapes.", "The magnetic cell is twice as large as the crystal's primitive cell. That folds the bands, so the next band can be the same one, brought from another wavevector.", "The remaining notes are on the crystal's structure and ground state.", "The ground state's moments on plutonium are the spins alone, without the orbital moments that spin–orbit coupling brings. The real moments on plutonium, and their order, may be quite different, or they may vanish.", "In its magnetic order, a distortion strains the crystal by up to 0.6% and shifts atoms by up to 0.06 Å, which is averaged out in the structure that is given."], "on_the_method": {"known_error": "We have no test on magnets or on bands as narrow as its electrons' and holes', whose masses depend strongly on the functional, and whose real carriers often hop as small polarons."}}, "run_times": {"this_property": ["r²SCAN single point with band energies, 5 runs (30 atoms, 100 k-points, spin-polarised): from 89 s (bands at 33 k-points) to 7.0 min (bands at 320 k-points) on 16 vCPUs, summing to 25 min.", "BoltzTraP2, band interpolation and Boltzmann transport (30 atoms, 10 bands, 487 irreducible k-points): 6 s on 4 vCPUs (Intel Xeon).", "Together these used 6.6 vCPU-hours."]}}